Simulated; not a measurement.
{"fragment": "CHC", "formula": "C2H", "face": "RuAl(110)", "about": "Part of a network of reactions for the thermal atomic layer deposition of RuAl on itself. The slab was cut from the crystal at rev-vdW-DF2's lattice (a = 2.993 Å), and is 6.3 Å thick, with its lowest 50% of atoms held and Al and Ru outermost. In rev-vdW-DF2 its surface energy is 42% above that of the lowest face that was tried, (100), at chemical potentials midway between those of the film's equilibria with its two neighbouring solids. In rev-vdW-DF2's tests of this slab with Cl, CO and an adatom, a finer k-mesh than the energies' moved an energy of adsorption by up to 0.007 eV (0.4%), a wider cell (where the site was the same) by 0.01 eV (0.6%), and more held layers by 0.05 eV (2.7%), where the percentages are of those energies' mean size. The clean slab has no moment in rev-vdW-DF2, but r²SCAN+rVV10 has a magnetic state that is 1 meV an atom lower, which isn't used.", "method": "Plane-wave PAW DFT. rev-vdW-DF2 made the structures and vibrations, from starts that learned potentials proposed, and r²SCAN+rVV10, optB88-vdW and RPBE are single points on those structures. optB88-vdW is close kin to rev-vdW-DF2, so their agreement shows little, and RPBE has no dispersion, so it binds large fragments too weakly. A star marks what is adsorbed. Each fragment is alone in its cell on a clean face, where a film that grows is crowded and rough. Energies are electronic, with no zero-point energy unless they say so. The slab is Al32Ru32, with its lowest 32 atoms held, in a cell of 1.01 nm² by 22.5 Å, with a dipole correction. Its k-mesh is 2×2 shifted for structures and 3×3 for energies, which are extrapolated from a Gaussian smearing of 0.2 eV. Each energy had a search for lower electronic states. rev-vdW-DF2's also tested for a magnet, and the other methods have spin only where it found one. Free molecules and solids were relaxed in rev-vdW-DF2 too, in cells and meshes of their own, and each method has one cutoff for them and the slab. Atoms count as bonded within 1.22 times the sum of their covalent radii plus 0.1 Å, and hollows of different stacking aren't told apart. Wavenumbers are with the slab held still, so by the reduced mass the stretch of a bond to one of its atoms is too low, by up to about half where that atom is much the lighter.", "search": "The learned potential PET-MAD relaxed 40 starts, which were made by docking it at random sites. It then tried 16 changes to the lowest. Another learned potential relaxed 96 more starts. DFT relaxed 3 of the proposed structures.", "known_errors": ["Against 9 binding energies of H, O and small molecules on Ru, Rh and Ir, derived from measurements, the mean absolute error was 0.33 eV (29% of the mean size) in rev-vdW-DF2, 0.49 (43%) in r²SCAN+rVV10, 0.33 (29%) in optB88-vdW and 0.29 (25%) in RPBE. In rev-vdW-DF2, all of them were too strong. RPBE's error is mostly that of NH₃ and two alkanes, which it binds too weakly or not at all. In rev-vdW-DF2, 7 differences between them of over 0.2 eV (0.61 on average) were 25% off, and 100% had the right sign. So rev-vdW-DF2 missed our pass mark (0.2 eV and 25%, with differences under 50% off and 85% right in sign). Trends between faces are barely tested. No measured case had a halogen, a precursor or a large ligand, or was on Mo or a compound.", "A random 75 early fragments were searched again, about three times as hard and from another seed. In rev-vdW-DF2 that found a state over 0.1 eV lower (3% of a mean formation energy) in 6 of them, by at most 0.8 eV. The larger ones among them had had about 50 to 65 starts on PET-MAD, where later ones have 112."], "formation_energy_eV": {"reaction": "2 CH4(g) → CHC* + 3.5 H2(g)", "rev-vdW-DF2": 2.27, "r²SCAN+rVV10": 2.43, "optB88-vdW": 2.33, "RPBE": 3.0, "range": "0.73 eV, 29% of their mean size (0.16 eV without RPBE)", "signs": "agree"}, "in_rev-vdW-DF2": {"bonded": "C to 1 Al and 2 Ru (×2)", "bonds_to_the_slab_Å": {"C1–Al(s)": [1.94], "C1–Ru(s)": [2.09, 2.09], "C2–Al(s)": [2.16], "C2–Ru(s)": [2.17, 2.17]}, "own_bonds_Å": {"C1–C2": 1.38, "C2–H3": 1.09}, "bader_charge_e": -1.44, "bader_charges_e": {"C1": -0.88, "C2": -0.65, "H3": 0.09}, "work_function_eV": {"clean": 4.91, "with_it": 4.85}, "d_band_centre_of_the_bonded_atoms_when_clean_eV": -0.83, "largest_move_of_a_slab_atom_Å": 0.13, "wavenumbers_cm-1": "314 316 398 467 481 734 945 1345 3037", "poses_and_their_eV_above_it_on_the_structures_mesh": [["C to 1 Al and 2 Ru (×2)", 0.0], ["C to 1 Al and 2 Ru; C to 1 Al and 1 Ru", 0.24], ["C to 2 Al and 1 Ru (×2)", 0.25]], "structure_Å": "C1 0.00 0.00 1.25; C2 -1.11 0.78 1.48; H3 -1.53 1.09 2.44; Al(s) 1.25 -0.89 0.06; Ru(s) -1.52 -0.80 0.05; Ru(s) 0.25 1.70 0.06; Al(s) -2.38 1.68 -0.01"}, "run_times": ["a search for a fragment's poses with the learned potential PET-MAD (67 atoms): 120 s on 16 vCPUs (Intel Xeon).", "relaxations with a learned potential, and not DFT (67 atoms): 10 s on one shared H100.", "rev-vdW-DF2 relaxation of a slab, 4 runs (64 to 67 atoms): 22 to 132 s each on 16 vCPUs (AMD EPYC, Intel Xeon).", "rev-vdW-DF2 single point on a slab, with a search for lower electronic states, 3 runs (64 to 67 atoms): 40 to 566 s each on 16 vCPUs (Intel Xeon).", "r²SCAN+rVV10 single point on a slab, with a search for lower electronic states, 2 runs (64 to 67 atoms): 60 to 116 s each on 16 vCPUs (AMD EPYC).", "optB88-vdW single point on a slab, with a search for lower electronic states, 2 runs (64 to 67 atoms): 33 to 61 s each on 16 vCPUs (AMD EPYC, Intel Xeon).", "RPBE single point on a slab, with a search for lower electronic states, 2 runs (64 to 67 atoms): 22 to 76 s each on 16 vCPUs (Intel Xeon).", "rev-vdW-DF2 force constants of an adsorbate by finite differences in the DFT code (67 atoms): 233 s on 16 vCPUs (AMD EPYC)."]}